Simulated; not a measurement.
{"formula": "Zr3Ag2Zn", "space_group": "P4/mmm", "property": "relaxed structure and formation energy", "method": {"name": "r²SCAN", "program": "dft", "known_error": "On alloys and other crystals with few anions or none in our tests, it missed measured formation enthalpies by 0.05 eV per atom and volumes by 1.5% on average. Its competing phases and elements may have used any of our builds. Put on one zero, their energies agreed within 0.13 meV per atom in nine of ten, but about one magnetic run in fifty ended in another state."}, "notes": ["DFT took every step of the relaxation. No distortion of lower symmetry was looked for, except any that an order of spins or orbitals brings, so the crystal may be unstable against one.", "The hull is built from a list of measured and predicted phases of these elements, in the same method. Most of those were relaxed by a learned potential and then loosely by DFT, which in a few left the potential's cell as it was.", "In our tests the cohesive energies of 22 transition metals missed by 0.4 eV per atom on average, and a compound carries its elements' errors in proportion.", "The states at the Fermi level are averaged over about 0.1 eV.", "A label such as Zr1 counts that element's sites, in the structure's order.", "The formation energy is relative to ω-Zr (lower in r²SCAN than its usual form), fcc Ag and hcp Zn.", "Our list of phases has no other structure of this formula, so none was compared.", "r²SCAN can give a metal moments that are too large, or that the real one lacks, and can choose the wrong order."], "caution": "Some of these results are doubtful; see the notes after them.", "values": {"formation_energy_eV_per_atom": -0.086, "energy_above_hull_meV_per_atom": 104, "cohesive_energy_eV_per_atom": 4.13, "band_gap_eV": 0.0, "states_at_fermi_level_per_eV_per_atom": 0.68, "unenhanced_sommerfeld_coefficient_mJ_per_K2_per_mol_of_atoms": 1.61, "density_g_per_cm3": 7.84, "volume_Å3_per_atom": 19.59, "magnetic_order": "ferromagnetic", "kind_of_order_is_decided_in_this_method": false, "net_moment_μB_per_formula_unit": 1.11, "dimensions_of_bonding": 3, "is_polar": false, "nearest_neighbours_Å": {"Zr–Zn": 2.88, "Zr–Ag": 2.95}, "neighbours": {"Zr1": "8 Ag at 3.00 Å and 6 Zr (4 at 3.35 and 2 at 3.59 Å)", "Zr2": "4 Zn at 2.88 Å, 4 Ag at 2.95 Å and 6 Zr (1 at 3.28, 4 at 3.35 and 1 at 3.59 Å)", "Ag": "8 Zr (4 at 2.95 and 4 at 3.00 Å), 4 Ag at 3.35 Å and 1 Zn at 3.39 Å", "Zn": "8 Zr at 2.88 Å, 4 Zn at 3.35 Å and 2 Ag at 3.39 Å"}, "lowest_mixture_of_other_formulas": [{"formula": "ZrAg", "space_group": "P4/nmm", "share_of_atoms": 0.667, "formation_energy_eV_per_atom": -0.123, "structure_is_from": "the Materials Project"}, {"formula": "ZrZn", "space_group": "Pm-3m", "share_of_atoms": 0.333, "formation_energy_eV_per_atom": -0.322, "structure_is_from": "the Materials Project"}], "energy_above_that_mixture_meV_per_atom": 104}, "structure": {"cell": {"a": 3.351, "c": 10.469}, "sites": [["Zr", "1a", 0, 0, 0], ["Zr", "2g", 0, 0, 0.3433], ["Ag", "2h", 0.5, 0.5, 0.176], ["Zn", "1d", 0.5, 0.5, 0.5]], "relaxed_in": "r²SCAN", "before_relaxation": {"source": "a calculated one from the Alexandria database", "space_group": "P4/mmm", "cell": {"a": 3.333, "c": 10.708}, "sites": [["Zr", "1a", 0, 0, 0], ["Zr", "2g", 0, 0, 0.3458], ["Ag", "2h", 0.5, 0.5, 0.1744], ["Zn", "1d", 0.5, 0.5, 0.5]]}}, "notes_on_the_results": {"notes": ["Started from a learned potential's guess instead, DFT relaxes the crystal into another form, which isn't clearly lower.", "The magnetic order is undecided, since the lowest states are too close to rank with confidence."]}, "run_times": {"relaxation_and_ground_state": ["The learned potential PET-MAD, first guess at the structure, which DFT may not use (6 atoms): 10 s on 4 vCPUs (AMD EPYC).", "r²SCAN single point, 29 runs: from 6 s (6 atoms, 256 k-points, light settings) to 97 s (6 atoms, 784 k-points, spin-polarised) on 4 vCPUs (Intel Xeon), summing to 14 min.", "r²SCAN single point, 4 runs (spin-polarised): from 16 s (24 atoms, 121 k-points, light settings) to 43 s (24 atoms, 64 k-points, light settings) on 16 vCPUs (Intel Xeon), summing to 93 s.", "r²SCAN relaxation, 4 runs (spin-polarised): from 9 s (6 atoms, 324 k-points, 5 steps) to 27 s (12 atoms, 392 k-points, 4 steps) on 16 vCPUs, summing to 74 s.", "r²SCAN relaxation (6 atoms, 128 k-points, spin-polarised, 4 steps): 16 s on 4 vCPUs (Intel Xeon).", "r²SCAN single point (12 atoms, 128 k-points, spin-polarised, light settings): 36 s on 4 vCPUs (Intel Xeon).", "r²SCAN single point with band energies (6 atoms, 968 k-points, bands at 196 k-points, spin-polarised): 8 s on 16 vCPUs (AMD EPYC).", "Together these used 1.7 vCPU-hours."]}}